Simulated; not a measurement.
{"formula": "LaY6In", "space_group": "P4/mmm", "property": "electric field gradients and quadrupole couplings", "method": {"name": "r²SCAN", "program": "dft", "known_error": "In our tests on 74 crystals, none a known magnet or with a U, 83 quadrupole couplings lay typically 10% from the measured ones, but small ones can be far off, and in four salts with nearly degenerate d orbitals Fe's Mössbauer splittings were mostly 1.6 to 3 times too large."}, "notes": ["The gradients are for atoms at rest. Vzz is the tensor's principal value of largest size. A coupling is the size of eQVzz/h, for the isotope's tabulated quadrupole moment Q (Stone, IAEA, INDC(NDS)-0833, 2021). A site's number counts its element's sites in the structure's order.", "Spin–orbit coupling is left out, which can move the gradients at and beside In. In our tests it moved some heavy elements' by next to nothing, and Bi's in Bi₂Se₃ by over half.", "The remaining notes are on the crystal's structure and ground state.", "r²SCAN can give a metal moments that are too large, or that the real one lacks, and can choose the wrong order."], "caution": "Some of these results are doubtful; see the notes after them.", "values": {"sites": {"La": {"Vzz_1e21_V_per_m2": 4.38, "asymmetry": 0.0, "isotope": "139La", "quadrupole_coupling_size_MHz": 21.8, "highest_NQR_line_MHz": 4.68}, "Y1": {"Vzz_1e21_V_per_m2": -2.54, "asymmetry": 0.0}, "Y2": {"Vzz_1e21_V_per_m2": 0.23, "asymmetry": 0.0}, "Y3": {"Vzz_1e21_V_per_m2": 1.31, "asymmetry": 0.12}, "In": {"Vzz_1e21_V_per_m2": 3.53, "asymmetry": 0.0, "Vzz_axis": "along c", "isotope": "115In", "quadrupole_coupling_size_MHz": 65.9, "highest_NQR_line_MHz": 11.0}}}, "structure": {"cell": {"a": 5.048, "c": 9.992}, "sites": [["La", "1a", 0, 0, 0], ["Y", "1c", 0.5, 0.5, 0], ["Y", "1d", 0.5, 0.5, 0.5], ["Y", "4i", 0, 0.5, 0.2602], ["In", "1b", 0, 0, 0.5]], "relaxed_in": "r²SCAN", "starting_structure": "a calculated one from the Alexandria database"}, "ground_state": {"method": "r²SCAN", "program": "dft", "energy_above_hull_meV_per_atom": 81, "magnetic_order": "ferrimagnetic", "kind_of_order_is_decided_in_this_method": false}, "notes_on_the_results": {"notes": ["By Löwdin's projections, In's p orbital along the axis of Vzz holds 0.89 electrons, and the two across it 0.93 each on average. These counts move charge from anions to cations, so they compare only between sites with like neighbours, and to about 0.03 electron. In our tests an imbalance of under 0.2 electron followed the gradient poorly.", "At La, Y1, Y2 and Y3, a coarser mesh of k-points may change the gradient by up to a quarter, or by 0.04 × 10²¹ V/m² where it is small.", "The gradients are those of the magnetic state, whose order, uneven filling of the orbitals or slight distortion can give a site a gradient or an asymmetry that the structure's symmetry forbids. Where it makes a site's atoms differ, the largest is given. Vzz runs from +0.99 to +1.31 at Y3. An NQR line leaves out the hyperfine field of that order, which would split it.", "The remaining notes are on the crystal's structure and ground state.", "The magnetic order is undecided, since the lowest states are too close to rank with confidence.", "In its magnetic order, a distortion shifts atoms by up to 0.04 Å, which is averaged out in the structure that is given."]}, "run_times": {"this_property": ["r²SCAN single point with electric field gradients, 2 runs (8 atoms, spin-polarised): 81 s (810 k-points) and 1.8 min (1,536 k-points) on 16 vCPUs (AMD EPYC).", "r²SCAN single point (8 atoms, 400 k-points, spin-polarised): 2.9 min on 4 vCPUs (AMD EPYC).", "Together these used 62 vCPU-minutes."]}}